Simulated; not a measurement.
{"formula": "Y4Ag3Au2", "space_group": "P-3m1", "property": "orbital make-up of the electronic states", "method": {"name": "r²SCAN, with Löwdin's projections of the states", "program": "our DFT code", "known_error": "In our tests on 61 crystals, our DFT code and VASP agreed within 0.05 eV on a centre and 1 point on a share nine times in ten, but another choice of orbitals often changes a share by 10 to 60% of itself, and typically moves a centre by 0.1 eV, or by 0.3 for an early metal's d and 0.7 for a metal's p."}, "notes": ["Our DFT code projects the states on free atoms' orbitals, made orthogonal by Löwdin's method, and our own script averages over energy, so counts and shares are approximate.", "A shell's centre is the mean energy of the middle 80% of its filled states, over all its element's atoms, and its marks are the means around their 10% and 90% points. Its count includes its share of the bonds, so a formally empty shell has one too.", "Energies are from the Fermi level, and states are counted down to −12 eV, or −17 for Y 4d. A shell may have gaps between its marks, so its centre is a mean and needn't be a level. Weight in a distant band can pull a mark far out, and the centre too.", "Densities of states are of both spins, and are converged to about 5%, except beside narrow peaks and in dips. Those at the Fermi level are averaged over about 0.1 eV, so beside a steep edge they take in its tail.", "The rest of the states lies in shells that aren't named, such as most elements' outer s, or in no orbital, as between the atoms. Most metals' empty p shells aren't projected on, so their neighbours' counts and shares take in part of that weight.", "The d shell of Y is wide enough to take in part of the neighbours' states, so its weight in the filled states and at the Fermi level can be too high.", "These states are calculated without spin–orbit coupling, which would split Au 5d."], "structure": {"cell": {"a": 4.94, "c": 9.717}, "sites": [["Y", "2c", 0, 0, 0.3356], ["Y", "2d", "1/3", "2/3", 0.1166], ["Ag", "1a", 0, 0, 0], ["Ag", "2d", "1/3", "2/3", 0.5012], ["Au", "2d", "1/3", "2/3", 0.8105]], "relaxed_in": "r²SCAN", "starting_structure": "a calculated one from the Alexandria database"}, "values": {"filled_shells": {"Y 4d": {"electrons_per_atom": 2.2, "centre_eV": -2.24, "lower_mark_eV": -5.7, "upper_mark_eV": -0.2}, "Ag 4d": {"electrons_per_atom": 9.8, "centre_eV": -5.02, "lower_mark_eV": -5.8, "upper_mark_eV": -4.1}, "Au 5d": {"electrons_per_atom": 9.5, "centre_eV": -5.28, "lower_mark_eV": -5.8, "upper_mark_eV": -4.4}}, "states_at_the_fermi_level_per_eV_per_atom": 0.71, "mean_states_per_eV_per_atom_in_ranges_from_the_fermi_level": {"−1.5 to 0 eV": 0.52, "−0.3 to 0 eV": 0.6, "0 to 0.3 eV": 0.72, "0 to 1.5 eV": 0.81}, "shares_at_the_fermi_level_percent": {"Y 4d": 66, "Ag 4d": 3, "Au 5d": 2, "the rest": 28}, "states_at_the_fermi_level_per_eV_per_atom_of_its_element": {"Y 4d": 1.06, "Ag 4d": 0.068, "Au 5d": 0.068}}, "ground_state": {"method": "r²SCAN", "program": "our DFT code", "energy_above_hull_meV_per_atom": 84, "magnetic_order": "none"}, "notes_on_the_results": {"notes": ["Within 1.5 eV of the Fermi level the density of states, per eV and atom and averaged over about 0.1 eV, is highest (1.27) at +0.95 eV. It stays above half of that from +0.48 to +1.28 eV. Within 1.5 eV of the Fermi level it is lowest (0.24) at the upper end of that range."]}, "run_times": {"this_property": ["Our DFT code, r²SCAN single point with density of states (9 atoms, 256 k-points, 1,575-point k-mesh for the density of states): 10 s on 16 vCPUs (AMD EPYC)."]}}